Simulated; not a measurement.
{"formula": "Mn3FeNb8O24", "space_group": "P2", "property": "orbital make-up of the electronic states", "method": {"name": "r²SCAN+U (U = 1.7 eV on Mn and 2.5 eV on Fe), with Löwdin's projections of the states", "program": "our DFT code", "known_error": "In our tests on eleven compounds of Cr to Ni, VASP's U, which acts on other orbitals than our DFT code's, gave the d states 1 to 9 points more of the valence edge, in one made the lowest empty state another band's, and moved the d states' centre up by up to 0.4 eV and the anion's p down by up to 0.6 in the five where those were compared, while another choice of orbitals often changes a share by 10 to 60% of itself."}, "notes": ["Our DFT code projects the states on free atoms' orbitals, made orthogonal by Löwdin's method, and our own script averages over energy, so counts and shares are approximate.", "A shell's centre is the mean energy of the middle 80% of its filled states, over all its element's atoms, and its marks are the means around their 10% and 90% points. Its count includes its share of the bonds, so a formally empty shell has one too.", "What a shell has below the lowest energy that is counted, as in the 2s bands of N, O and F, is left out, so its count can be short.", "Energies are from the valence-band top, and states are counted down to −12 eV. A shell may have gaps between its marks, so its centre is a mean and needn't be a level. Weight in a distant band can pull a mark far out, and the centre too.", "The U lowers the filled states of the shell that it acts on and raises the empty ones, so these figures depend on its size.", "The shares of the highest filled and the lowest empty state are means over any states that are degenerate with them. Those within 0.3 eV can differ, since a flatter band nearby can outweigh that state.", "The rest of the states lies in shells that aren't named, such as most elements' outer s, or in no orbital, as between the atoms. Most metals' empty p shells aren't projected on, so their neighbours' counts and shares take in part of that weight.", "The remaining notes are on the crystal's structure and ground state.", "In our tests on oxides, the gap in r²SCAN with a U missed measured ones by 0.5 eV on average, and was about as often too wide as too narrow.", "r²SCAN+U can choose the wrong magnetic order, or give one to a crystal that really has none."], "caution": "The crystal's structure or ground state is in some doubt; see the notes after the results.", "values": {"filled_shells": {"Mn 3d": {"electrons_per_atom": 5.1, "centre_eV": -2.75, "lower_mark_eV": -5.5, "upper_mark_eV": -0.8}, "Fe 3d": {"electrons_per_atom": 6.1, "centre_eV": -3.45, "lower_mark_eV": -6.1, "upper_mark_eV": -0.3}, "Nb 4d": {"electrons_per_atom": 2.5, "centre_eV": -5.37, "lower_mark_eV": -6.7, "upper_mark_eV": -2.9}, "O 2p": {"electrons_per_atom": 4.9, "centre_eV": -4.2, "lower_mark_eV": -6.4, "upper_mark_eV": -2.4}}, "shares_within_0.3_eV_of_the_valence_band_top_percent": {"Fe 3d": 86, "O 2p": 7, "Nb 4d": 4, "Mn 3d": 1, "the rest": 1}, "shares_within_0.3_eV_of_the_conduction_band_bottom_percent": {"Nb 4d": 76, "O 2p": 17, "Mn 3d": 1, "Fe 3d": 1, "the rest": 5}, "shares_of_the_highest_filled_state_percent": {"Fe 3d": 89, "O 2p": 6, "Nb 4d": 4, "Mn 3d": 1, "the rest": 1}, "shares_of_the_lowest_empty_state_percent": {"Nb 4d": 76, "O 2p": 14, "Fe 3d": 5, "Mn 3d": 1, "the rest": 4}, "other_spins_edge_below_the_valence_band_top_eV": 0.65, "other_spins_edge_above_the_conduction_band_bottom_eV": 0.04, "top_and_bottom_have_opposite_spins": false}, "structure": {"cell": {"a": 5.072, "b": 5.781, "c": 14.413, "beta": 90.27}, "sites": [["Mn", "1a", 0, 0, 0], ["Mn", "1b", 0, 0.4931, 0.5], ["Mn", "1c", 0.5, 0.6436, 0], ["Fe", "1d", 0.5, 0.1491, 0.5], ["Nb", "2e", 0.0032, 0.0027, 0.6604], ["Nb", "2e", 0.0065, 0.5037, 0.8374], ["Nb", "2e", 0.4955, 0.6388, 0.3392], ["Nb", "2e", 0.4939, 0.1388, 0.163], ["O", "2e", 0.1535, 0.7052, 0.918], ["O", "2e", 0.1555, 0.2024, 0.5812], ["O", "2e", 0.1671, 0.1937, 0.2456], ["O", "2e", 0.1674, 0.6943, 0.2569], ["O", "2e", 0.1836, 0.7201, 0.5979], ["O", "2e", 0.1882, 0.2226, 0.9008], ["O", "2e", 0.3115, 0.421, 0.0992], ["O", "2e", 0.3183, 0.9212, 0.4036], ["O", "2e", 0.3324, 0.9481, 0.7437], ["O", "2e", 0.3335, 0.4492, 0.7548], ["O", "2e", 0.3462, 0.9382, 0.0821], ["O", "2e", 0.3508, 0.435, 0.4195]], "relaxed_in": "r²SCAN+U (U = 1.7 eV on Mn and 2.5 eV on Fe)", "starting_structure": "a calculated one from the Materials Project"}, "ground_state": {"method": "r²SCAN+U", "program": "our DFT code", "energy_above_hull_meV_per_atom": 1, "magnetic_order": "ferrimagnetic", "kind_of_order_is_decided_in_this_method": false}, "notes_on_the_results": {"notes": ["The remaining notes are on the crystal's structure and ground state.", "The magnetic order is undecided, since the lowest states are too close to rank with confidence.", "The gap depends on the order: in r²SCAN+U and on the same k-points, another state, with opposed spins and no net moment, has a gap that is 0.05 eV wider.", "The electrons with a U may settle in several states, and this is the lowest that a search found in this cell."]}, "run_times": {"this_property": ["Our DFT code, r²SCAN+U single point with density of states (36 atoms, 75 k-points, 440-point k-mesh for the density of states, spin-polarised): 11 min on 16 vCPUs (AMD EPYC)."]}}